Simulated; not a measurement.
{"formula": "VO2", "space_group": "Pca2_1", "property": "effective masses", "method": {"name": "r²SCAN+U without spin–orbit coupling or phonons, as the bare bands' conductivity masses, averaged over each edge's carriers at 300 K", "program": "The DFT code and BoltzTraP2 26.3.1", "known_error": "We have no test on magnets, whose masses depend strongly on the functional and the U."}, "notes": ["A carrier's mass is the harmonic mean over directions.", "The distance to the next band is the least at one k-point, among the states within 0.1 eV of the edge.", "A density-of-states mass is that of one band with both spins which would hold as many carriers.", "The moments are held in their order, which a real crystal may have lost at 300 K. Another order, even of nearly the same energy, can halve or double a heavy mass.", "These masses can depend strongly on the U, and with the same U two codes differed by a quarter in one of our tests. Real carriers in such a crystal may hop as small polarons, which are left out.", "Coordinates of k are in the reciprocal axes of the conventional cell.", "The remaining notes are on the crystal's structure and ground state.", "r²SCAN+U can choose the wrong magnetic order, or give one to a crystal that really has none.", "A U can give moments to a compound with one d electron that really has none, as it does the metal SrVO₃, and VO₂, whose ions really pair.", "With a U, an order of the d orbitals can distort a crystal far more than it really does."], "caution": "Some of these results are doubtful; see the notes after them.", "values": {"electron_mass_mₑ": 2.0, "electron_masses_by_direction_mₑ": {"along b": 1.4, "along a": 1.8, "along c": 3.5}, "electron_density_of_states_mass_mₑ": 2.1, "effective_density_of_conduction_states_at_300_K_per_cm3": 7.4e+19, "conduction_bottom_at": "near k = (0.45, 0.5, 0)", "distance_to_the_next_conduction_band_of_its_spin_eV": 0.0, "distance_to_the_conduction_bottom_of_the_other_spin_eV": 1.01, "hole_mass_mₑ": 2.3, "hole_masses_by_direction_mₑ": {"along b": 1.4, "along c": 2.5, "along a": 6.5}, "hole_density_of_states_mass_mₑ": 3.2, "effective_density_of_valence_states_at_300_K_per_cm3": 1.4e+20, "valence_top_at": "near k = (0.03, 0.27, 0)", "distance_to_the_next_valence_band_of_its_spin_eV": 0.09, "distance_to_the_valence_top_of_the_other_spin_eV": 1.5}, "structure": {"cell": {"a": 5.36, "b": 4.473, "c": 4.896}, "sites": [["V", "4a", 0.0823, 0.249, 0], ["O", "4a", 0.1143, 0.479, 0.3475], ["O", "4a", 0.1305, 0.0269, 0.6713]], "relaxed_in": "r²SCAN+U (U = 1 eV on V)", "starting_structure": "a calculated one from the Open Quantum Materials Database"}, "ground_state": {"method": "r²SCAN+U", "program": "dft", "energy_above_hull_meV_per_atom": 0, "magnetic_order": "ferromagnetic"}, "notes_on_the_results": {"notes": ["The gap of these bands, 0.59 eV, is well under HSE06's, 2.06, but HSE06 can overstate the gaps of such compounds, so either may be the nearer.", "The real crystal may be a metal, without these band edges.", "The remaining notes are on the crystal's structure and ground state.", "The crystal's relaxation began in space group Pbcn with 12 atoms in the primitive cell, and didn't keep that symmetry."]}, "run_times": {"this_property": ["r²SCAN+U single point with band energies, 5 runs (12 atoms, 300 k-points, spin-polarised): from 10 s (bands at 92 k-points) to 22 s (bands at 320 k-points) on 16 vCPUs (AMD EPYC), summing to 86 s.", "r²SCAN+U single point with band energies, 2 runs (12 atoms, 300 k-points, spin-polarised): 19 s (bands at 1 k-point) and 24 s (bands at 12 k-points) on 4 vCPUs (AMD EPYC).", "BoltzTraP2, band interpolation and Boltzmann transport (12 atoms, 8 bands, 590 irreducible k-points): 39 s on 4 vCPUs (Intel Xeon).", "Together these used 28 vCPU-minutes."]}}